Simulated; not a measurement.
{"formula": "MnSn4", "space_group": "I4/mmm", "property": "relaxed structure and formation energy", "method": {"name": "r²SCAN", "program": "dft", "known_error": "On magnetic metals in our tests, it missed measured formation enthalpies by 0.08 eV per atom and volumes by 2% on average. Its competing phases and elements may have used any of our builds. Put on one zero, their energies agreed within 0.13 meV per atom in nine of ten, but about one magnetic run in fifty ended in another state."}, "notes": ["A learned potential took the relaxation's first steps, and DFT finished it. No distortion of lower symmetry was looked for, except any that an order of spins or orbitals brings, so the crystal may be unstable against one.", "The values with spin–orbit coupling rest on a further run, with no atom moved and the spins started along c. All the others leave it out.", "The hull is built from a list of measured and predicted phases of these elements, in the same method. Most of those were relaxed by a learned potential and then loosely by DFT, which in a few left the potential's cell as it was.", "In our tests the cohesive energies of 22 transition metals missed by 0.4 eV per atom on average, and a compound carries its elements' errors in proportion.", "The states at the Fermi level are averaged over about 0.1 eV.", "Our list of phases has no other structure of this formula, so none was compared.", "r²SCAN puts grey tin, the reference for Sn, about 0.1 eV per atom too far below white tin, the metal (against the real difference in Mehl et al., arXiv:2010.07168). So a metal's formation energy can be about 0.1 eV too high for each Sn atom, as our fit to measured intermetallics also finds, with a wide scatter. That changes its energy above the hull only where elemental Sn is a competing phase.", "r²SCAN can give a metal moments that are too large, or that the real one lacks, and can choose the wrong order."], "values": {"formation_energy_eV_per_atom": 0.049, "energy_above_hull_meV_per_atom": 70, "cohesive_energy_eV_per_atom": 3.21, "band_gap_eV": 0.0, "states_at_fermi_level_per_eV_per_atom": 0.4, "unenhanced_sommerfeld_coefficient_mJ_per_K2_per_mol_of_atoms": 0.95, "density_g_per_cm3": 6.87, "volume_Å3_per_atom": 25.59, "magnetic_order": "ferromagnetic", "kind_of_order_is_decided_in_this_method": true, "net_moment_μB_per_formula_unit": 3.6, "formation_energy_with_spin_orbit_eV_per_atom": 0.051, "band_gap_with_spin_orbit_eV": 0.0, "states_at_fermi_level_with_spin_orbit_per_eV_per_atom": 0.41, "dimensions_of_bonding": 3, "is_polar": false, "nearest_neighbours_Å": {"Mn–Sn": 2.82}, "neighbours": {"Mn": "8 Sn at 2.82 Å [cube]", "Sn": "2 Mn at 2.82 Å and 6 Sn (1 at 2.95, 4 at 3.17 and 1 at 3.44 Å)"}, "lowest_mixture_of_other_formulas": [{"formula": "Sn", "share_of_atoms": 0.667}, {"formula": "Mn3Sn2", "space_group": "Pnma", "share_of_atoms": 0.333, "formation_energy_eV_per_atom": -0.062, "structure_is_from": "the Materials Project"}], "energy_above_that_mixture_meV_per_atom": 70}, "structure": {"cell": {"a": 4.476, "c": 12.773}, "sites": [["Mn", "2a", 0, 0, 0], ["Sn", "8g", 0, 0.5, 0.1346]], "relaxed_in": "r²SCAN", "before_relaxation": {"source": "a calculated one from the Alexandria database", "space_group": "I4/mmm", "cell": {"a": 4.51, "c": 12.358}, "sites": [["Mn", "2a", 0, 0, 0], ["Sn", "8g", 0, 0.5, 0.1297]]}}, "notes_on_the_results": {"notes": ["The formation energy is relative to antiferromagnetic δ-Mn (lower in r²SCAN than its usual form) and grey Sn."]}, "run_times": {"relaxation_and_ground_state": ["The learned potential PET-OMat, first guess at the structure, which DFT may not use (5 atoms): 8 s on 4 vCPUs (Intel Xeon).", "r²SCAN single point, 2 runs (5 atoms, spin-polarised): 7 s (75 k-points) and 12 s (800 k-points) on 4 vCPUs (Intel Xeon 6975P-C).", "r²SCAN relaxation, 2 runs (5 atoms, spin-polarised): 26 s (800 k-points, 4 steps) and 37 s (288 k-points, 6 steps) on 4 vCPUs (Intel Xeon).", "r²SCAN single point, 8 runs (spin-polarised): from 8 s (5 atoms, 256 k-points, light settings) to 25 s (5 atoms, 1,024 k-points) on 4 vCPUs (AMD EPYC), summing to 95 s.", "r²SCAN single point, 5 runs (spin-polarised): from 8 s (10 atoms, 144 k-points, light settings) to 35 s (20 atoms, 256 k-points) on 16 vCPUs (AMD EPYC), summing to 1.8 min.", "r²SCAN relaxation, 6 runs (spin-polarised): from 10 s (10 atoms, 144 k-points, 6 steps) to 41 s (10 atoms, 512 k-points, 5 steps) on 16 vCPUs (AMD EPYC), summing to 2.7 min.", "r²SCAN single point with band energies (5 atoms, 1,024 k-points, bands at 172 k-points, spin-polarised): 15 s on 16 vCPUs (AMD EPYC).", "r²SCAN single point with density of states (5 atoms, 147 k-points, 1,176-point k-mesh for the density of states, spin-polarised): 18 s on 4 vCPUs (AMD EPYC).", "r²SCAN+SOC single point with density of states (5 atoms, 147 k-points, 1,176-point k-mesh for the density of states): 13 s on 16 vCPUs (AMD EPYC).", "Together these used 93 vCPU-minutes."]}}